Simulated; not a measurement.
{"formula": "ZrTiAl", "space_group": "P6_3/mmc", "property": "Bader charges", "method": {"name": "r²SCAN, with Bader's analysis of the density", "program": "our DFT code", "known_error": "In our tests on over 100 crystals, our DFT code's and VASP's mean charges of an element differed by 0.01 e in the median, and by about 0.3 e at most, in perchlorates, where our DFT code's match a calculation with all the electrons."}, "notes": ["A Bader charge is not an oxidation state: in a salt it's usually smaller, and in an alloy it also counts how the atoms share the space.", "Our own script averages the atoms' charges, and gives any maximum of the density on a bond between two like atoms of a non-metal or metalloid to those atoms.", "Electrons between the atoms, as in an electride, count as an atom's unless the density has a maximum there."], "structure": {"cell": {"a": 4.684, "c": 5.855}, "sites": [["Zr", "2a", 0, 0, 0], ["Ti", "2c", "1/3", "2/3", 0.25], ["Al", "2d", "1/3", "2/3", 0.75]], "relaxed_in": "r²SCAN", "starting_structure": "a calculated one from the Alexandria database"}, "values": {"mean_charges_e": {"Zr": 0.71, "Ti": 0.63, "Al": -1.34}, "mean_basin_volumes_Å3": {"Zr": 17.9, "Ti": 14.5, "Al": 23.2}}, "ground_state": {"method": "r²SCAN", "program": "our DFT code", "energy_above_hull_meV_per_atom": 35, "magnetic_order": "none"}, "run_times": {"this_property": ["Our DFT code, r²SCAN single point with Bader charges (6 atoms, 1,089 k-points): 11 s on 4 vCPUs (AMD EPYC)."]}}